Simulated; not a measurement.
{"formula": "Co2As2O7", "space_group": "P1", "property": "electric field gradients and quadrupole couplings", "method": {"name": "r²SCAN+U (U = 2.3 eV on Co)", "program": "dft", "known_error": "In our tests on 74 crystals, none a known magnet or with a U, 83 quadrupole couplings lay typically 10% from the measured ones, but small ones can be far off, and in four salts with nearly degenerate d orbitals Fe's Mössbauer splittings were mostly 1.6 to 3 times too large."}, "notes": ["The gradients are for atoms at rest. Vzz is the tensor's principal value of largest size. A coupling is the size of eQVzz/h, for the isotope's tabulated quadrupole moment Q (Stone, IAEA, INDC(NDS)-0833, 2021). A site's number counts its element's sites in the structure's order.", "The gradients are those of the magnetic state, whose order, uneven filling of the orbitals or slight distortion can give a site a gradient or an asymmetry that the structure's symmetry forbids. Where it makes a site's atoms differ, the largest is given. An NQR line leaves out the hyperfine field of that order, which would split it.", "The remaining notes are on the crystal's structure and ground state.", "The crystal's structure is within 0.1 Å of space group P-1.", "In our tests on oxides, the gap in r²SCAN with a U missed measured ones by 0.5 eV on average, and was about as often too wide as too narrow.", "r²SCAN+U can choose the wrong magnetic order, or give one to a crystal that really has none."], "caution": "The crystal's structure or ground state is in some doubt; see the notes after the results.", "structure": {"cell": {"a": 6.548, "b": 6.721, "c": 6.724, "alpha": 78.94, "beta": 70.34, "gamma": 70.32}, "sites": [["Co", "1a", 0, 0, 0], ["Co", "1a", 0.0049, 0.6166, 0.3827], ["Co", "1a", 0.5, 0.5014, 0.4991], ["Co", "1a", 0.5081, 0.1153, 0.8823], ["As", "1a", 0.0416, 0.5021, 0.8949], ["As", "1a", 0.4775, 0.6001, 0.9869], ["As", "1a", 0.5199, 0.0171, 0.3961], ["As", "1a", 0.9573, 0.1159, 0.4892], ["O", "1a", 0.0144, 0.6755, 0.0595], ["O", "1a", 0.1292, 0.5782, 0.6345], ["O", "1a", 0.1432, 0.2421, 0.9674], ["O", "1a", 0.2313, 0.1154, 0.463], ["O", "1a", 0.3708, 0.5368, 0.2468], ["O", "1a", 0.3862, 0.8592, 0.9157], ["O", "1a", 0.4457, 0.4493, 0.8316], ["O", "1a", 0.5613, 0.165, 0.5475], ["O", "1a", 0.6125, 0.7577, 0.4642], ["O", "1a", 0.6276, 0.0769, 0.1359], ["O", "1a", 0.7661, 0.5044, 0.9287], ["O", "1a", 0.8574, 0.3767, 0.4186], ["O", "1a", 0.8692, 0.0427, 0.7507], ["O", "1a", 0.991, 0.9415, 0.3229]], "relaxed_in": "r²SCAN+U (U = 2.3 eV on Co)", "starting_structure": "a calculated one from the Materials Project"}, "values": {"sites": {"Co1": {"Vzz_1e21_V_per_m2": 8.87, "asymmetry": 0.59, "isotope": "59Co", "quadrupole_coupling_size_MHz": 90.0, "highest_NQR_line_MHz": 18.6}, "Co2": {"Vzz_1e21_V_per_m2": 8.94, "asymmetry": 0.51, "isotope": "59Co", "quadrupole_coupling_size_MHz": 90.8, "highest_NQR_line_MHz": 18.9}, "Co3": {"Vzz_1e21_V_per_m2": 8.5, "asymmetry": 0.59, "isotope": "59Co", "quadrupole_coupling_size_MHz": 86.3, "highest_NQR_line_MHz": 17.8}, "Co4": {"Vzz_1e21_V_per_m2": 8.38, "asymmetry": 0.62, "isotope": "59Co", "quadrupole_coupling_size_MHz": 85.1, "highest_NQR_line_MHz": 17.5}, "As1": {"Vzz_1e21_V_per_m2": 17.0, "asymmetry": 0.04, "Vzz_axis": "towards a neighbouring O", "isotope": "75As", "quadrupole_coupling_size_MHz": 128, "highest_NQR_line_MHz": 64.1}, "As2": {"Vzz_1e21_V_per_m2": 12.9, "asymmetry": 0.13, "Vzz_axis": "at 76° to its shortest bond (to O)", "isotope": "75As", "quadrupole_coupling_size_MHz": 96.9, "highest_NQR_line_MHz": 48.6}, "As3": {"Vzz_1e21_V_per_m2": 12.3, "asymmetry": 0.1, "Vzz_axis": "at 75° to its shortest bond (to O)", "isotope": "75As", "quadrupole_coupling_size_MHz": 92.2, "highest_NQR_line_MHz": 46.2}, "As4": {"Vzz_1e21_V_per_m2": 17.3, "asymmetry": 0.07, "Vzz_axis": "towards a neighbouring O", "isotope": "75As", "quadrupole_coupling_size_MHz": 130, "highest_NQR_line_MHz": 65.2}, "O1": {"Vzz_1e21_V_per_m2": 14.0, "asymmetry": 0.4, "isotope": "17O", "quadrupole_coupling_size_MHz": 8.69, "highest_NQR_line_MHz": 2.53}, "O2": {"Vzz_1e21_V_per_m2": 13.9, "asymmetry": 0.35, "isotope": "17O", "quadrupole_coupling_size_MHz": 8.61, "highest_NQR_line_MHz": 2.52}, "O3": {"Vzz_1e21_V_per_m2": 14.0, "asymmetry": 0.36, "isotope": "17O", "quadrupole_coupling_size_MHz": 8.67, "highest_NQR_line_MHz": 2.54}, "O4": {"Vzz_1e21_V_per_m2": 16.7, "asymmetry": 0.19, "isotope": "17O", "quadrupole_coupling_size_MHz": 10.3, "highest_NQR_line_MHz": 3.08}, "O5": {"Vzz_1e21_V_per_m2": 13.6, "asymmetry": 0.52, "isotope": "17O", "quadrupole_coupling_size_MHz": 8.42, "highest_NQR_line_MHz": 2.41}, "O6": {"Vzz_1e21_V_per_m2": 13.8, "asymmetry": 0.53, "isotope": "17O", "quadrupole_coupling_size_MHz": 8.55, "highest_NQR_line_MHz": 2.44}, "O7": {"Vzz_1e21_V_per_m2": 12.8, "asymmetry": 0.19, "isotope": "17O", "quadrupole_coupling_size_MHz": 7.92, "highest_NQR_line_MHz": 2.36}, "O8": {"Vzz_1e21_V_per_m2": 12.4, "asymmetry": 0.18, "isotope": "17O", "quadrupole_coupling_size_MHz": 7.66, "highest_NQR_line_MHz": 2.28}, "O9": {"Vzz_1e21_V_per_m2": 13.4, "asymmetry": 0.52, "isotope": "17O", "quadrupole_coupling_size_MHz": 8.3, "highest_NQR_line_MHz": 2.38}, "O10": {"Vzz_1e21_V_per_m2": 13.2, "asymmetry": 0.52, "isotope": "17O", "quadrupole_coupling_size_MHz": 8.18, "highest_NQR_line_MHz": 2.34}, "O11": {"Vzz_1e21_V_per_m2": 17.0, "asymmetry": 0.16, "isotope": "17O", "quadrupole_coupling_size_MHz": 10.5, "highest_NQR_line_MHz": 3.13}, "O12": {"Vzz_1e21_V_per_m2": 13.9, "asymmetry": 0.37, "isotope": "17O", "quadrupole_coupling_size_MHz": 8.6, "highest_NQR_line_MHz": 2.51}, "O13": {"Vzz_1e21_V_per_m2": 13.8, "asymmetry": 0.37, "isotope": "17O", "quadrupole_coupling_size_MHz": 8.54, "highest_NQR_line_MHz": 2.5}, "O14": {"Vzz_1e21_V_per_m2": 14.2, "asymmetry": 0.42, "isotope": "17O", "quadrupole_coupling_size_MHz": 8.8, "highest_NQR_line_MHz": 2.56}}}, "ground_state": {"method": "r²SCAN+U", "program": "dft", "energy_above_hull_meV_per_atom": 20, "magnetic_order": "antiferromagnetic"}, "notes_on_the_results": {"notes": ["By Löwdin's projections, As1's p orbital along the axis of Vzz holds 0.64 electrons, and the two across it 0.66 each on average; As2's p orbital along the axis of Vzz holds 0.64 electrons, and the two across it 0.66 each on average; As4's p orbital along the axis of Vzz holds 0.64 electrons, and the two across it 0.66 each on average. These counts move charge from anions to cations, so they compare only between sites with like neighbours, and to about 0.03 electron. In our tests an imbalance of under 0.2 electron followed the gradient poorly.", "The remaining notes are on the crystal's structure and ground state.", "Another structure of this formula, a measured one (COD 2104872) in space group P-1 too but with its atoms arranged differently, lies 6 meV per atom below the crystal.", "The electrons with a U may settle in several states, and this is the lowest that a search found in this cell."]}, "run_times": {"this_property": ["r²SCAN+U single point with electric field gradients (44 atoms, 90 k-points, spin-polarised): 11 min on 16 vCPUs (Intel Xeon).", "r²SCAN+U single point (44 atoms, 90 k-points, spin-polarised): 8.7 min on 16 vCPUs (Intel Xeon).", "Together these used 5.2 vCPU-hours."]}}